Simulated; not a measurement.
{"formula": "MnCr3Te8", "space_group": "R-3m", "property": "magnetic ground state among collinear orders", "method": {"name": "r²SCAN+rVV10", "program": "our DFT code", "known_error": "On metals of V to Ni other than oxides and halides in our tests, it told rightly whether a magnet has a net moment or is an antiferromagnet in 82 of 96, made strong magnets' net moments 14% too large on average, and gave moments to 13 of 22 that have no magnetic order. Its competing phases and elements may have used any of our builds. Put on one zero, their energies agreed within 0.13 meV per atom in nine of ten, but about one magnetic run in fifty ended in another state."}, "notes": ["The moments are spins alone, and a site's is that within a sphere whose radius is about 0.4 of its atom's shortest bond.", "A label such as Te2 counts that element's sites, in the structure's order.", "The values with spin–orbit coupling rest on a further run, with no atom moved and the spins started along c. All the others leave it out.", "The polarisation is averaged over about 0.1 eV.", "Moments that are too large can reverse the polarisation's sign, as they do in iron.", "In our tests, without rVV10, r²SCAN made most magnetic metals' net moments too large, a few by over half. A weak moment can be several times too large, and even a large one may not be real."], "caution": "Some of these results are doubtful; see the notes after them.", "structure": {"cell": {"a": 7.603, "c": 19.224}, "sites": [["Mn", "3a", 0, 0, 0], ["Cr", "9e", 0.5, 0, 0], ["Te", "6c", 0, 0, 0.2514], ["Te", "18h", 0.1663, 0.8337, 0.0814]], "relaxed_in": "r²SCAN+rVV10", "starting_structure": "a calculated one from the Alexandria database"}, "values": {"magnetic_order": "ferromagnetic", "kind_of_order_is_decided_in_this_method": true, "net_moment_μB_per_formula_unit": 10.72, "magnetisation_T": 0.39, "site_moments_μB": {"Mn": 3.5, "Cr": 2.97, "Te2": -0.19, "Te1": -0.19}, "spin_polarisation_at_fermi_level_percent": 27, "with_spin_orbit": {"sizes_of_spin_moments_μB": {"Mn": 3.52, "Cr": 2.98, "Te": 0.19}, "net_spin_moment_μB_per_formula_unit": 10.79}, "without_it_on_the_same_k_points": {"sizes_of_spin_moments_μB": {"Mn": 3.52, "Cr": 2.97, "Te": 0.2}, "net_spin_moment_μB_per_formula_unit": 10.59}, "list_of_orders": [{"order": "parallel spins", "energy_meV_per_magnetic_atom": 0}, {"order": "spins opposed in none of the Cr–Mn pairs at 3.81 Å, none of the Cr–Cr pairs at 3.81 Å and all of the Cr–Mn pairs at 6.74 Å", "energy_meV_per_magnetic_atom": 8.1}, {"order": "spins opposed in 1/3 of the Cr–Mn pairs at 3.81 Å, 1/3 of the Cr–Cr pairs at 3.81 Å and 1/6 of the Cr–Mn pairs at 6.74 Å", "energy_meV_per_magnetic_atom": 42}, {"order": "spins opposed in all of the Cr–Mn pairs at 3.81 Å, none of the Cr–Cr pairs at 3.81 Å and none of the Cr–Mn pairs at 6.74 Å", "energy_meV_per_magnetic_atom": 70}, {"order": "Cr opposed to Mn (spins opposed in all of the Cr–Mn pairs at 3.81 Å, none of the Cr–Cr pairs at 3.81 Å and all of the Cr–Mn pairs at 6.74 Å)", "energy_meV_per_magnetic_atom": 73}]}, "ground_state": {"method": "r²SCAN+rVV10", "program": "our DFT code", "energy_above_hull_meV_per_atom": 20}, "repeats": [{"of": "relaxation and ground state", "report": ["VASP relaxed MnCr₃Te₈ again in r²SCAN+rVV10, from our DFT code's structure but with its own starting spins, with VASP's own PAW files and energies of the elements. Our DFT code's values are in brackets.", "It has space group R-3m, with a = 7.605 Å (7.603 Å), c = 19.312 Å (19.224 Å), and no atom shifted by more than 0.004 Å within the cell.", "Formation energy: −0.373 eV per atom (−0.374).", "Volume: 26.87 Å³ per atom (26.74).", "Gap: 0.00 eV (0.00).", "Net moment: 10.86 μB per formula unit (10.72).", "Largest site moment: 3.52 μB (3.50).", "Magnetism: ferromagnetic, with a net moment of 10.86 μB per formula unit (μ₀M = 0.392 T). The moments within atomic spheres, whose radii are about 0.4 of each atom's shortest bond and so grow with it, are Mn 3.52, Cr 2.97, Te2 −0.19, Te1 −0.18 μB.", "This is the lowest state found from 20 collinear starts. On the structure relaxed from parallel spins, rougher runs with fewer k-points give the states these energies in meV per Mn or Cr atom, by the share of Cr–Mn pairs that are opposed: parallel, 0; none at 3.80 Å, none at 3.82 Å and all at 6.76 Å, +6.0; half at 3.80 Å, 1/4 at 3.82 Å and 1/6 at 6.76 Å, +41; none at 3.80 Å, half at 3.82 Å and 2/3 at 6.76 Å, +47; all at 3.80 Å, half at 3.82 Å and 1/3 at 6.76 Å, +63; Cr opposed to Mn (all at 3.80 Å, all at 3.82 Å and all at 6.76 Å), +73. With each relaxed and with the full k-points, the best other state lies 8.4 meV per Mn or Cr atom higher. The list leaves out further states, from +47 up."], "run_times": {"this_calculation": ["VASP, r²SCAN+rVV10 single point (12 atoms, 16 k-points, spin-polarised, light settings): 7.2 min on 4 vCPUs (AMD EPYC).", "VASP, r²SCAN+rVV10 single point, 23 runs (spin-polarised, light settings): from 7.6 min (12 atoms, 120 k-points) to 33 min (24 atoms, 64 k-points) on 16 vCPUs, summing to 6.5 h.", "VASP, r²SCAN+rVV10 single point (48 atoms, 36 k-points, spin-polarised, light settings): 73 min on 32 vCPUs (AMD EPYC).", "The learned potential PET-OMat, finite-difference Hessian to precondition DFT's relaxation, 4 runs: from 10 s (24 atoms) to 13 s (12 atoms) on 4 vCPUs (AMD EPYC), summing to 47 s.", "VASP, r²SCAN+rVV10 relaxation (12 atoms, 72 k-points, spin-polarised, 6 steps): 53 min on 16 vCPUs (AMD EPYC).", "VASP, r²SCAN+rVV10 relaxation, 3 runs (spin-polarised, 4 steps): from 27 min (12 atoms, 144 k-points) to 84 min (24 atoms, 72 k-points) on 32 vCPUs (AMD EPYC), summing to 2.4 h.", "VASP, r²SCAN+rVV10 single point with band energies (12 atoms, 144 k-points, bands at 134 k-points, spin-polarised): 24 min on 32 vCPUs (AMD EPYC).", "Together these used 249 vCPU-hours."]}}], "notes_on_the_results": {"notes": ["By their coarse meshes of k-points, the list's energies can be several meV off.", "The crystal's relaxation began in space group C2/m with 12 atoms in the primitive cell, and ended within 0.03 Å of the higher symmetry of space group R-3m.", "This is the lowest state found from ten collinear starts. The list's distances and energies, per Mn or Cr atom, are from rougher runs with fewer k-points, on the structure relaxed from parallel spins. With the two compared states relaxed and with the full k-points, the best other state lies 5.5 meV per Mn or Cr atom higher. The list leaves out further states, from +49 up."]}}